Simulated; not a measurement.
{"property": "hyperfine couplings of a paramagnetic defect, as ESR and ENDOR would see them", "host": "wurtzite AlN", "formula": "AlN", "defect": "B on a site of Al next to Mg on a site of Al", "symbol": "B_Al–Mg_Al", "charge": 1, "spin_S": "1", "method": "Every coupling is calculated by DFT, and not measured, in the plane-wave PAW program VASP 6.6.1 (a patched build), with the tensors as in Szász, Hornos, Marsman and Gali (Phys. Rev. B 88, 075202). Each is under its method's name: the screened hybrid HSE06; DD-PBE0, an unscreened hybrid with a share of 1/ε∞ = 0.236 of exact exchange (with ε∞ from r²SCAN in our DFT code); the meta-GGA r²SCAN; or the GGA PBEsol. With less exact exchange a trapped carrier tends to spread further. The cell has 160 sites, on r²SCAN's lattice from our DFT code, with the Γ point alone, a cutoff of 405 eV and the PAW files Al_GW, B, Mg_pv and N. The starting structure and the spin came from an earlier search over sites, shapes and spins, in r²SCAN and HSE06 in our DFT code. HSE06 relaxed it at that spin, aiming at forces under 0.05 eV/Å. Each method was then made self-consistent at that one structure and spin, from HSE06's orbitals. To show the one k-point's error, which is probably smaller in the hybrids, PBEsol was also run on a 2×2×2 Monkhorst–Pack mesh. The contact term includes VASP's perturbative term for the core's polarisation at B and N, which VASP finds with a GGA's potential in every method. It leaves out the frozen core's polarisation at Al and Mg. No zero-field splitting is given, since this method can't give one for spins on heavier atoms or on separate anions. The calculation is scalar-relativistic, with no spin–orbit coupling, and so has no g shift and no orbital term. It has no vibrations either. Nuclear spins, moments and abundances are from EasySpin's table, after Stone (IAEA INDC(NDS)-0658 and 0650).", "lab_check": "For nuclei other than transition-metal guests' own, the method passed its check against 73 measured couplings of 45 centres: HSE06's median error in a coupling's size was 7%, with 65 within 30%. DD-PBE0's was 7%, r²SCAN's 10% and PBEsol's 19%. HSE06's median error in 16 measured quadrupole couplings' sizes was 8%, and 58 of 71 centres had the point group of their source's model. Signs weren't checked, and many of the measured values were read from abstracts or from others' tables. Another 8 measured centres have no finished calculation.", "known_error": "In tests in HSE06 on a few centres, the largest coupling of the atom with the most spin changed by up to 7% in a cell twice as large (5 centres, in SiC, AlN, Si₃N₄ and HfO₂), by up to 3% with a higher cutoff and finer grids (9 centres), and by under 1% when relaxed further (10). In the first two of those tests, weaker couplings changed by up to 11% and 6%. All of those were at the Γ point. For five more centres in smaller cells of InGaZnO₄, In₂O₃ and ZnO, three of them at a mean-value point, the higher cutoff and finer grids changed none by over 4%. In narrower gaps the spin reaches further, and the errors are larger: for Se⁺ in Si, in PBEsol, 512 sites on a mesh changed the nearest Si's coupling by about 20%, and a weaker one by over a factor of two. Each PAW file was tested on a few small radicals or free ions, against all-electron X2C in PySCF in the same functional, with the coupling's operator by our own code. Each isotope below has VASP's error in a for the worst test with s-like spin, and for the worst with pure p or d spin, whose a comes from polarisation alone, where there was such a test. Those errors are percentages of the all-electron HSE06 value, and a positive one lies on the side away from zero. With p or d spin, much of r²SCAN's and PBEsol's difference from HSE06 in a is this error in the core's treatment, so b and the atoms' spins compare the functionals more fairly. The field gradients weren't tested in that way. Quadrupole couplings of B, Zn, Ga, Ge and In may be somewhat off. Searching 61 defects again, with three times the random moves, found a lower state at 7 of their 183 stable charges (4%).", "definitions": "Couplings are for H = S·A·I, with the state's whole spin S, and include the sign of the isotope's magnetic moment. The isotropic part a is the contact term. The axial part b is half of the dipolar principal value of largest size, so an axial tensor has a + 2b along its axis and a − b across it. At g = 2, 28.0 MHz splits a line by 1 mT. Vzz is the electric field gradient's principal value of largest size, and η is |Vxx − Vyy|/|Vzz|. In the methods other than HSE06, b and Vzz are from the principal values whose axes lie nearest to HSE06's. An atom's spin is the net spin, in electrons, of all the space that is nearer to it than to any other atom, so a vacancy's is shared among its neighbours. The parts by angular momentum are those within its PAW sphere, which misses much of a diffuse orbital and can take in some of a neighbour's. Places are in Å from the defect's middle. They and the axes are in the Cartesian frame of the primitive cell below. A small v is a vacancy.", "notes": ["The quadrupole coupling of Al may be somewhat too small, through its PAW file."], "structure_in_HSE06": {"in_words": "One B lies 0.59 Å from a 4-fold site of Al, with 3 N at 1.48 to 1.53 Å. One Mg lies on a 4-fold site of Al, with 4 N at 1.99 to 2.35 Å. Those two atoms are 3.05 Å apart.", "atoms_as_element_x_y_z_spin": ["B -0.98 0.57 -1.02 0.00", "Mg 0.98 -0.57 1.02 0.02", "N -0.72 0.42 0.42 0.03", "N -0.58 1.88 -1.70 0.01", "N -1.92 -0.44 -1.70 0.01", "N 2.71 0.36 0.70 0.05", "N 1.05 -2.53 0.70 0.05", "N 1.05 -0.61 3.37 0.68", "N 1.31 -0.76 -1.83 0.82"]}, "spin_on_all_atoms_by_element": {"HSE06": {"Al": 0.0, "B": 0.0, "Mg": 0.02, "N": 1.98}, "DD-PBE0": {"Al": 0.01, "B": 0.0, "Mg": 0.02, "N": 1.97}, "r²SCAN": {"Al": 0.0, "B": 0.0, "Mg": 0.02, "N": 1.99}, "PBEsol": {"Al": 0.04, "B": 0.0, "Mg": 0.02, "N": 1.94}, "PBEsol on the mesh": {"Al": 0.04, "B": 0.0, "Mg": 0.02, "N": 1.93}}, "isotopes": {"²⁵Mg": {"I": "5/2", "γ/2π_MHz/T": -2.608, "Q_barn": 0.199, "natural_abundance_percent": 10.0, "tests_on_radicals": {"with s-like spin": {"all_electron_a_in_HSE06_MHz": -177, "VASP's_error_percent": {"HSE06": 0, "r²SCAN": -6, "PBEsol": 0}}, "VASP's_error_in_b_in_HSE06_percent": 1}}, "¹¹B": {"I": "3/2", "γ/2π_MHz/T": 13.663, "Q_barn": 0.04059, "natural_abundance_percent": 80.1, "tests_on_radicals": {"with s-like spin": {"all_electron_a_in_HSE06_MHz": 375, "VASP's_error_percent": {"HSE06": 1, "r²SCAN": 2, "PBEsol": 4}}, "with pure p spin": {"all_electron_a_in_HSE06_MHz": -22.0, "VASP's_error_percent": {"HSE06": 99, "r²SCAN": -81, "PBEsol": 5}}, "VASP's_error_in_b_in_HSE06_percent": 2}}, "¹⁴N": {"I": "1", "γ/2π_MHz/T": 3.078, "Q_barn": 0.02044, "natural_abundance_percent": 99.632, "tests_on_radicals": {"with s-like spin": {"all_electron_a_in_HSE06_MHz": 127, "VASP's_error_percent": {"HSE06": 2, "r²SCAN": 13, "PBEsol": 5}}, "with pure p spin": {"all_electron_a_in_HSE06_MHz": 26.2, "VASP's_error_percent": {"HSE06": 6, "r²SCAN": 67, "PBEsol": 22}}, "VASP's_error_in_b_in_HSE06_percent": 3}}, "²⁷Al": {"I": "5/2", "γ/2π_MHz/T": 11.103, "Q_barn": 0.1466, "natural_abundance_percent": 100.0, "tests_on_radicals": {"with s-like spin": {"all_electron_a_in_HSE06_MHz": 640, "VASP's_error_percent": {"HSE06": -1, "r²SCAN": -5, "PBEsol": 0}}, "with pure p spin": {"all_electron_a_in_HSE06_MHz": -118, "VASP's_error_percent": {"HSE06": 4, "r²SCAN": 11, "PBEsol": -4}}, "VASP's_error_in_b_in_HSE06_percent": 0}}}, "about_the_shells": "No symmetry was imposed on the runs. The approximate point group has those of the crystal's operations that keep the nearby atoms within 0.07 Å (0.2 Å in a flexible network, if its bonds match), and the main spins and their couplings within 15%, in HSE06 or on a mesh if one was run. Spins and tensors are averaged over it, since the supercell and its k-point often have less symmetry than the defect. Where they split like nuclei by more than that, the group found is too low. A shell is the nuclei of one element that lie about as far from the defect's middle and whose principal values match within about 5% of the largest, by symmetry or by chance. Its values are their mean, and its place, neighbours and axis are those of one of them. Only the defect's own atoms, those with the most spin and the most strongly coupled are given, and none that lies nearly as close to the defect's image in the next cell. The values are for one frozen structure, whose spin can be gathered on fewer atoms than ESR finds. A real centre that hops or tunnels between like distortions shows their average, and one on another of the host's sites may differ.", "approximate_point_group": "Cs", "shells": [{"nucleus": "²⁵Mg", "count": 1, "role": "the defect's own", "place_Å": "0.98 -0.57 1.02", "from_the_nearest_atom_with_the_most_spin_Å": 2.88, "neighbours": "4 N at 1.99 to 2.35 Å", "spin_on_each_atom": {"HSE06": 0.021, "DD-PBE0": 0.021, "r²SCAN": 0.018, "PBEsol": 0.018, "PBEsol on the mesh": 0.02}, "spin_in_its_sphere_in_HSE06": {"s": -0.004, "p": 0.004, "d": 0.004}, "isotropic_a_MHz": {"HSE06": 4.36, "DD-PBE0": 4.35, "r²SCAN": 3.52, "PBEsol": 1.95, "PBEsol on the mesh": 2.04}, "axial_b_MHz": {"HSE06": -0.76, "DD-PBE0": -0.76, "r²SCAN": -0.67, "PBEsol": -0.51, "PBEsol on the mesh": -0.55}, "principal_values_in_HSE06_MHz": [5.17, 5.06, 2.83], "axis_of_b_in_HSE06": "-0.22 0.13 0.97", "quadrupole_coupling_eQVzz/h_MHz": {"HSE06": 23.3, "DD-PBE0": 23.2, "r²SCAN": 21.8, "PBEsol": 18.4, "PBEsol on the mesh": 18.9}, "η_in_HSE06": 0.26}, {"nucleus": "¹¹B", "count": 1, "role": "the defect's own", "place_Å": "-0.98 0.57 -1.02", "from_the_nearest_atom_with_the_most_spin_Å": 2.76, "neighbours": "3 N at 1.48 to 1.53 Å", "spin_on_each_atom": {"HSE06": 0.001, "DD-PBE0": 0.001, "r²SCAN": -0.002, "PBEsol": 0.003, "PBEsol on the mesh": 0.003}, "spin_in_its_sphere_in_HSE06": {"p": -0.004}, "isotropic_a_MHz": {"HSE06": 0.11, "DD-PBE0": 0.14, "r²SCAN": -0.06, "PBEsol": 0.64, "PBEsol on the mesh": 0.48}, "core's_part_of_a_in_HSE06_MHz": 0.41, "axial_b_MHz": {"HSE06": 0.29, "DD-PBE0": 0.28, "r²SCAN": 0.23, "PBEsol": 0.26, "PBEsol on the mesh": 0.27}, "principal_values_in_HSE06_MHz": [0.68, -0.39, 0.04], "axis_of_b_in_HSE06": "0.86 -0.49 -0.15", "quadrupole_coupling_eQVzz/h_MHz": {"HSE06": 3.64, "DD-PBE0": 3.63, "r²SCAN": 3.61, "PBEsol": 3.35, "PBEsol on the mesh": 3.35}, "η_in_HSE06": 0.16}, {"nucleus": "¹⁴N", "count": 1, "role": "the one with the most spin in HSE06", "place_Å": "1.31 -0.76 -1.83", "neighbours": "3 Al at 1.89 to 1.92 Å", "spin_on_each_atom": {"HSE06": 0.818, "DD-PBE0": 0.816, "r²SCAN": 0.79, "PBEsol": 0.694, "PBEsol on the mesh": 0.698}, "spin_in_its_sphere_in_HSE06": {"s": 0.019, "p": 0.514}, "isotropic_a_MHz": {"HSE06": 12.6, "DD-PBE0": 12.4, "r²SCAN": 23.9, "PBEsol": 9.34, "PBEsol on the mesh": 9.34}, "core's_part_of_a_in_HSE06_MHz": -18.4, "axial_b_MHz": {"HSE06": 18.5, "DD-PBE0": 18.5, "r²SCAN": 18.2, "PBEsol": 15.7, "PBEsol on the mesh": 15.7}, "principal_values_in_HSE06_MHz": [49.6, -5.97, -5.84], "axis_of_b_in_HSE06": "0.82 -0.48 -0.31", "quadrupole_coupling_eQVzz/h_MHz": {"HSE06": 5.71, "DD-PBE0": 5.71, "r²SCAN": 5.51, "PBEsol": 4.86, "PBEsol on the mesh": 4.89}, "η_in_HSE06": 0.06}, {"nucleus": "¹⁴N", "count": 1, "place_Å": "1.05 -0.61 3.37", "from_the_nearest_atom_with_the_most_spin_Å": 5.21, "neighbours": "3 Al at 1.91 Å and 1 Mg at 2.35 Å", "spin_on_each_atom": {"HSE06": 0.68, "DD-PBE0": 0.677, "r²SCAN": 0.58, "PBEsol": 0.427, "PBEsol on the mesh": 0.459}, "spin_in_its_sphere_in_HSE06": {"s": 0.015, "p": 0.44}, "isotropic_a_MHz": {"HSE06": 8.37, "DD-PBE0": 8.09, "r²SCAN": 16.1, "PBEsol": 4.56, "PBEsol on the mesh": 5.4}, "core's_part_of_a_in_HSE06_MHz": -15.7, "axial_b_MHz": {"HSE06": 15.8, "DD-PBE0": 15.8, "r²SCAN": 13.8, "PBEsol": 9.8, "PBEsol on the mesh": 10.5}, "principal_values_in_HSE06_MHz": [40.1, -7.48, -7.48], "axis_of_b_in_HSE06": "-0.06 0.03 1.00", "quadrupole_coupling_eQVzz/h_MHz": {"HSE06": 5.44, "DD-PBE0": 5.42, "r²SCAN": 4.62, "PBEsol": 3.3, "PBEsol on the mesh": 3.56}, "η_in_HSE06": 0.02}, {"nucleus": "²⁷Al", "count": 2, "place_Å": "1.08 -2.51 -1.16", "from_the_nearest_atom_with_the_most_spin_Å": 1.9, "neighbours": "4 N at 1.86 to 1.90 Å", "spin_on_each_atom": {"HSE06": 0.003, "DD-PBE0": 0.003, "r²SCAN": 0.001, "PBEsol": 0.005, "PBEsol on the mesh": 0.005}, "spin_in_its_sphere_in_HSE06": {"s": -0.003, "p": -0.003, "d": 0.005}, "isotropic_a_MHz": {"HSE06": -13.6, "DD-PBE0": -13.5, "r²SCAN": -14.2, "PBEsol": -11.9, "PBEsol on the mesh": -11.5}, "axial_b_MHz": {"HSE06": 0.69, "DD-PBE0": 0.69, "r²SCAN": 0.64, "PBEsol": 0.63, "PBEsol on the mesh": 0.63}, "principal_values_in_HSE06_MHz": [-14.9, -13.7, -12.2], "quadrupole_coupling_eQVzz/h_MHz": {"HSE06": 4.09, "DD-PBE0": 4.08, "r²SCAN": 3.67, "PBEsol": 3.48, "PBEsol on the mesh": 3.46}, "η_in_HSE06": 0.58}, {"nucleus": "²⁷Al", "count": 1, "place_Å": "-0.56 0.33 3.80", "from_the_nearest_atom_with_the_most_spin_Å": 6.03, "neighbours": "4 N at 1.87 to 1.91 Å", "spin_on_each_atom": {"HSE06": 0.0, "DD-PBE0": 0.0, "r²SCAN": -0.001, "PBEsol": 0.003, "PBEsol on the mesh": 0.003}, "spin_in_its_sphere_in_HSE06": {"s": -0.003, "p": -0.003, "d": 0.005}, "isotropic_a_MHz": {"HSE06": -13.2, "DD-PBE0": -13.1, "r²SCAN": -11.7, "PBEsol": -7.78, "PBEsol on the mesh": -8.36}, "axial_b_MHz": {"HSE06": 0.83, "DD-PBE0": 0.83, "r²SCAN": 0.65, "PBEsol": 0.52, "PBEsol on the mesh": 0.58}, "principal_values_in_HSE06_MHz": [-14.3, -13.8, -11.6], "axis_of_b_in_HSE06": "0.83 -0.48 -0.30", "quadrupole_coupling_eQVzz/h_MHz": {"HSE06": 5.72, "DD-PBE0": 5.71, "r²SCAN": 4.96, "PBEsol": 4.32, "PBEsol on the mesh": 4.45}, "η_in_HSE06": 0.07}, {"nucleus": "²⁷Al", "count": 2, "place_Å": "1.06 -2.47 3.78", "from_the_nearest_atom_with_the_most_spin_Å": 5.88, "neighbours": "4 N at 1.87 to 1.91 Å", "spin_on_each_atom": {"HSE06": -0.004, "DD-PBE0": -0.004, "r²SCAN": -0.005, "PBEsol": -0.001, "PBEsol on the mesh": -0.001}, "spin_in_its_sphere_in_HSE06": {"s": -0.003, "p": -0.005, "d": 0.003}, "isotropic_a_MHz": {"HSE06": -12.7, "DD-PBE0": -12.6, "r²SCAN": -11.4, "PBEsol": -8.09, "PBEsol on the mesh": -8.56}, "axial_b_MHz": {"HSE06": 0.48, "DD-PBE0": 0.48, "r²SCAN": 0.33, "PBEsol": 0.26, "PBEsol on the mesh": 0.28}, "principal_values_in_HSE06_MHz": [-13.3, -12.9, -11.7], "axis_of_b_in_HSE06": "-0.04 0.97 -0.26", "quadrupole_coupling_eQVzz/h_MHz": {"HSE06": 5.34, "DD-PBE0": 5.34, "r²SCAN": 4.8, "PBEsol": 4.44, "PBEsol on the mesh": 4.52}, "η_in_HSE06": 0.57}, {"nucleus": "²⁷Al", "count": 1, "place_Å": "1.09 -0.63 -3.73", "from_the_nearest_atom_with_the_most_spin_Å": 1.92, "neighbours": "4 N at 1.87 to 1.92 Å", "spin_on_each_atom": {"HSE06": 0.002, "DD-PBE0": 0.002, "r²SCAN": -0.001, "PBEsol": 0.003, "PBEsol on the mesh": 0.003}, "spin_in_its_sphere_in_HSE06": {"s": -0.003, "p": -0.005, "d": 0.004}, "isotropic_a_MHz": {"HSE06": -12.1, "DD-PBE0": -12.1, "r²SCAN": -12.6, "PBEsol": -10.4, "PBEsol on the mesh": -10.4}, "axial_b_MHz": {"HSE06": 0.62, "DD-PBE0": 0.61, "r²SCAN": 0.53, "PBEsol": 0.53, "PBEsol on the mesh": 0.55}, "principal_values_in_HSE06_MHz": [-12.9, -12.6, -10.9], "axis_of_b_in_HSE06": "0.43 -0.25 0.87", "quadrupole_coupling_eQVzz/h_MHz": {"HSE06": 5.57, "DD-PBE0": 5.57, "r²SCAN": 5.22, "PBEsol": 4.88, "PBEsol on the mesh": 4.91}, "η_in_HSE06": 0.06}], "agreement_between_methods": {"about": "Each is against HSE06. The overlap is 1 − Σ|s − s′|/Σ(|s| + |s′|) over all atoms, and is 1 where their spins are the same. The counts and the mean are over the shells above that have a principal value of 5 MHz or more in HSE06, and the mean is of the changes' sizes, in the principal value whose axis lies nearest to that of HSE06's largest. DD-PBE0 has nearly HSE06's share of exact exchange in this host, so their agreement is little test.", "DD-PBE0": {"overlap_of_the_atoms'_spins": 1.0, "shells_with_the_same_sign_of_a": "7 of 7", "same_strongest_shell": true, "mean_change_in_the_largest_principal_value_percent": 1}, "r²SCAN": {"overlap_of_the_atoms'_spins": 0.93, "shells_with_the_same_sign_of_a": "7 of 7", "same_strongest_shell": true, "mean_change_in_the_largest_principal_value_percent": 11}, "PBEsol": {"overlap_of_the_atoms'_spins": 0.81, "shells_with_the_same_sign_of_a": "7 of 7", "same_strongest_shell": true, "mean_change_in_the_largest_principal_value_percent": 31}}, "host_crystal": {"space_group": "P6_3mc", "primitive_cell_Å": ["3.1071 0.0000 0.0000", "-1.5536 2.6908 0.0000", "0.0000 0.0000 4.9789"], "supercell_matrix": [[-4, 0, 0], [1, -2, 2], [2, 5, 0]], "nearest_image_Å": 12.4}, "run_times": ["a rough start in PBEsol or PBEsol+U, an HSE06 relaxation, and the couplings in HSE06 and then in the three other methods, and in PBEsol on a mesh, in VASP (160 atoms): 4,369 s on 16 vCPUs (AMD EPYC)."]}